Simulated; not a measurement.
{"formula": "HfTiCoNi", "space_group": "F-43m", "property": "Bader charges", "method": {"name": "r²SCAN, with Bader's analysis of the density", "program": "our DFT code", "known_error": "In our tests on over 100 crystals, our DFT code's and VASP's mean charges of an element differed by 0.01 e in the median, and by about 0.3 e at most, in perchlorates, where our DFT code's match a calculation with all the electrons."}, "notes": ["A Bader charge is not an oxidation state: in a salt it's usually smaller, and in an alloy it also counts how the atoms share the space.", "Our own script averages the atoms' charges, and gives any maximum of the density on a bond between two like atoms of a non-metal or metalloid to those atoms.", "Electrons between the atoms, as in an electride, count as an atom's unless the density has a maximum there.", "The values leave out spin–orbit coupling.", "The remaining notes are on the crystal's structure and ground state.", "r²SCAN puts the magnetic metals Cr, Fe and Co too low in energy beside many of their compounds, so one that has been made can seem unstable, most of all where that element is among its competing phases.", "r²SCAN can give a metal moments that are too large, or that the real one lacks, and can choose the wrong order."], "values": {"mean_charges_e": {"Hf": 1.37, "Ti": 1.29, "Co": -1.3, "Ni": -1.37}, "mean_basin_volumes_Å3": {"Hf": 13.8, "Ti": 10.5, "Co": 17.3, "Ni": 17.1}}, "structure": {"cell": {"a": 6.17}, "sites": [["Hf", "4a", 0, 0, 0], ["Ti", "4b", 0.5, 0.5, 0.5], ["Co", "4c", 0.25, 0.25, 0.25], ["Ni", "4d", 0.75, 0.75, 0.75]], "relaxed_in": "r²SCAN", "starting_structure": "a calculated one from the Alexandria database"}, "ground_state": {"method": "r²SCAN", "program": "our DFT code", "energy_above_hull_meV_per_atom": 112, "magnetic_order": "ferrimagnetic"}, "run_times": {"this_property": ["Our DFT code, r²SCAN single point with Bader charges (4 atoms, 15×15×15 k-mesh, spin-polarised): 98 s on 4 vCPUs (Intel Xeon)."]}}